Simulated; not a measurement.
{"film": "amorphous In–Ga–Zn oxide (In:Ga:Zn = 1:1:2)", "defect": "one added H", "method": "Plane-wave PAW DFT in VASP 6.6.1, with the potentials In_d, Ga_d_GW, Zn, O and H, at 450 eV, in a periodic amorphous cell of about 72 metal atoms, made self-consistent at the one k-point (¼, ¼, ¼). Each run begins with a rough one in PBEsol, which in a charged cell gives a BRMIX warning, as it starts from neutral atoms. Every run is a single point at a structure that r²SCAN relaxed in our DFT code, in a cell that a learned potential had quenched. A defect's structure is a minimum from a search about one site. It needn't be the lowest there, nor its charge the stable one. The cell has one defect for about 100 O, and a uniform background cancels any charge. Its O are matched to the perfect film's by the least movement, which also names any vacant site, and a distance from the defect is from the nearest of that site and its H. r²SCAN and LAK are meta-GGAs, and HSE06 is a screened hybrid. A shift is a core electron's binding energy, as XPS sees it, less its element's mean in the perfect cell. An initial-state shift has no hole, and is that of the depth of r²SCAN's 1s level, for the metals too. A shift with the hole comes from the cost in total energy of taking an electron from one atom's O 1s, In 3d, Ga 2p or Zn 2p shell and out of the cell, while the valence electrons relax, without spin, and the atoms and the other core electrons are held. That cost less the 1s level's depth is set against its mean over eight O, or two atoms of that metal, drawn at random from the perfect cell, and the difference is added to the initial-state shift. A defect's cell is aligned with the perfect one on the levels of the half of the atoms that lie furthest from the defect. The atoms described are any hydroxyl's O, the nearest metal to any H on metal and, where electrons are trapped, the nearby metal or pair of metals whose spheres gain most s electrons in r²SCAN. Beside an H, those must also match the metals that hold the electrons in our DFT code. If that leaves no O or no metal, the most changed one is added, which is that within 4 Å whose 1s level the defect moves most, up or down. In, Ga and Zn count as bonded to O within 2.65, 2.35 and 2.5 Å, and to H within 2.45, 2.2 and 2.25, and H to O within 1.3.", "film's_making": "The film is modelled by 8 cubic, periodic and stoichiometric cells of 162 atoms, with no surface and no hydrogen of their own. A learned potential cooled each from a melt, at 30 K/ps from 1,900 to 700 K, at no pressure. Most compositions were cooled more slowly, but those like this one then tend to crystallise. r²SCAN relaxed the cells to zero pressure, though a cube keeps a shear stress of about 1 GPa, and aged them: it put a vacancy (neutral, and +2) or a proton at each O, or a hydride beside each metal atom, relaxed, undid that and relaxed again, and kept any form that was over 0.04 eV lower with no O–O or metal–metal bond. A wider search can still find lower ones. A sputtered or ALD film isn't made so, and its structure may differ.", "known_errors": "An initial-state shift can have the wrong sign beside a defect: in our first 450 or so defects, r²SCAN's hole added 0.4 to 1.0 eV at a hydroxyl, and took 0.3 to 1.0 eV from a metal with trapped electrons, 0.2 ± 0.1 from a hydride's metal and 0.1 ± 0.2 from an O beside a vacancy. Beside a charged defect that was alone, with no free carriers, the shifts would be roughly 0.2 eV higher for each positive charge and lower for each negative one, which can be 100% of them, and that isn't added. The few drawn atoms leave the zero of the shifts with a hole unsure by about 0.04 eV, or 8% of a shift of 0.5 eV. In five defects' cells, a cutoff of 600 eV or four k-points moved r²SCAN's shifts by at most 0.01 eV, or 2% of their mean size. Between gases, such shifts were within about 5% of those of PySCF with all electrons, though each metal had only two or three gases. No larger cell was tried, and no second code has repeated a film.", "lab_check": "Against hydroxyls' measured O 1s shifts in eight crystalline hydroxides and oxyhydroxides, r²SCAN's were 14% (0.16 eV) off on average, mostly too small, which passes our bar of 25%. LAK's and HSE06's were 12% off. In amorphous InGaZnO₄, ZnGa₂O₄ and ZnAl₂O₄, seven separations of O 1s from a metal's line, less the same in that metal's own oxide, were 92% (0.23 eV) off in r²SCAN, which misses that bar, though the sources themselves scatter by 0.1 to 0.3 eV. The shifts of metal–metal bonds in GaSe and InSe had the right sign and were 33% too small, but are too few for a test. No shift at a vacancy or a hydride was checked.", "series": "XPS shifts: added H atoms in amorphous In–Ga–Zn oxide (In:Ga:Zn = 1:1:2)", "cell": {"name": "cell 1, site 81", "atoms_with_no_defect": "In18 Ga18 Zn36 O90", "side_Å": 12.81, "film's_density_g/cm³": 5.67}, "charge": "−1", "hydrogen_is": "H on metal", "atoms_within_4_Å_of_the_defect_or_described_below,_by_their_numbers_in_this_cell,_xyz_in_Å": "H 162: 0.00 0.00 0.00; Zn 61: 1.20 1.17 -0.01; Ga 23: 0.41 -1.13 1.21; O 103: 0.83 0.44 2.28; O 138: -2.12 1.25 -0.49; O 81: 1.44 -2.05 -0.23; O 117: 1.52 0.67 -1.90; O 133: -1.25 -1.81 1.45; Zn 54: -2.21 -0.06 -1.89; O 157: 0.44 2.87 0.62; Zn 53: -0.07 -2.79 -1.23; In 11: -0.39 2.16 2.43; O 98: -2.05 0.87 2.52; O 130: -1.57 -1.98 -2.24; Ga 34: -3.14 0.96 0.98; Ga 29: 0.54 1.62 -3.08; O 126: 3.18 1.55 0.24; O 93: 1.56 -2.23 2.34; O 89: -0.96 0.61 -3.41; In 0: -1.46 3.29 -0.36; Zn 62: 2.58 -1.93 -1.89; O 116: -0.17 3.12 -2.25; Zn 37: 3.38 0.99 -1.84; Zn 39: -2.68 -1.24 2.67", "about_this_form": ["This form came from a search for H on metal, which usually isn't the lowest at this charge: in r²SCAN a hydroxyl beside a metal–metal bond is often lower.", "The film doesn't go back once this defect is undone, so its changes include a lasting rearrangement."], "atoms": [{"line": "O 1s of atom 103", "is": "the most changed O within 4 Å", "neighbours_(and_how_many_O_each_metal_has)": "Ga at 1.95 Å (4 O), In at 2.08 Å (6 O), In at 2.12 Å (5 O), Zn at 2.43 Å (4 O)", "from_the_defect_Å": 2.47, "in_the_perfect_film": "Ga at 1.90 Å (4 O), Zn at 2.02 Å (4 O), In at 2.23 Å (6 O), In at 2.25 Å (5 O)", "moved_from_there_Å": 0.28, "initial-state_shift_in_r²SCAN_eV": -0.31, "of_which_the_change_from_the_perfect_film_eV": -0.85, "shift_with_the_hole_eV": {"r²SCAN": -0.48, "LAK": -0.47, "HSE06": -0.48}}, {"line": "Zn 2p of atom 61", "is": "the nearest metal to an H on metal", "neighbours": "O at 1.96, 1.98, 2.03 and 2.43 Å; H at 1.68 Å; nearest metal Ga at 2.72 Å", "from_the_defect_Å": 1.68, "in_the_perfect_film": "O at 1.89, 1.96, 1.97 and 2.02 Å; nearest metal Zn at 2.97 Å", "moved_from_there_Å": 0.41, "initial-state_shift_in_r²SCAN_eV": 0.29, "of_which_the_change_from_the_perfect_film_eV": 0.38, "shift_with_the_hole_eV": {"r²SCAN": 0.02, "LAK": 0.0, "HSE06": -0.01}}], "other_atoms_within_4_Å": {"columns": "the atom (and its neighbours), its distance from the defect in Å, its initial-state shift in r²SCAN, and the change in that from the perfect film, in eV", "rows": ["Ga 23 (4 O and 1 H, was 4 O) 1.70 -0.28 -0.27", "O 138 (InGaZn) 2.51 -0.14 -0.20", "O 81 (Ga2Zn2) 2.51 -0.10 -0.12", "O 117 (GaZn2) 2.52 -0.36 -0.12", "O 133 (InGaZn) 2.63 -0.75 -0.49", "Zn 54 (4 O) 2.91 -0.16 0.14", "O 157 (In2Zn2) 2.97 0.12 -0.07", "Zn 53 (4 O) 3.05 0.03 0.17", "In 11 (5 O) 3.28 -0.04 -0.31", "O 98 (InGaZn2) 3.36 -0.01 -0.18", "O 130 (InZn3) 3.37 0.14 0.39", "Ga 34 (4 O) 3.43 -0.20 -0.14", "Ga 29 (4 O) 3.52 -0.30 -0.16", "O 126 (InGaZn2, was InGaZn) 3.55 0.47 0.34", "O 93 (InGa2) 3.59 -0.73 -0.36", "O 89 (InGaZn2) 3.59 0.22 0.11", "In 0 (6 O) 3.62 -0.14 -0.20", "Zn 62 (4 O) 3.74 -0.26 0.14", "O 116 (In2GaZn) 3.85 0.22 -0.15", "Zn 37 (4 O) 3.98 0.31 0.12", "Zn 39 (5 O) 3.98 -0.30 -0.18"]}, "initial-state_shifts_in_r²SCAN_of_the_cell's_90_O": {"mean_change_from_the_perfect_film_of_the_12_within_4_Å_eV": -0.14, "greatest_eV": {"here": 0.83, "at_the_same_sites_in_the_perfect_film": 0.79}, "number_over_+0.8_eV": {"here": 1, "at_the_same_sites_in_the_perfect_film": 0}}, "rough_addition_to_the_shifts_beside_the_defect_if_it_were_alone,_with_no_background_or_free_carriers,_as_a_point_charge_in_the_film's_calculated_static_permittivity_eV": -0.23, "mean_seconds_for_one_hole_on_16_vCPUs,_with_the_last_two_starting_from_r²SCAN's_orbitals": {"the start in PBEsol": 295, "r²SCAN": 466, "LAK": 500, "HSE06": 2486}, "run_times": ["r²SCAN ground state, with core levels and field gradients, in VASP, 2 runs (162 to 163 atoms): 564 to 581 s each on 16 vCPUs (AMD EPYC, Intel Xeon).", "single points with a core hole in r²SCAN, then LAK, then HSE06, in VASP, 2 runs (163 atoms): 3,281 to 4,215 s each on 16 vCPUs (Intel Xeon).", "LAK ground state, with core levels and field gradients, in VASP (163 atoms): 787 s on 16 vCPUs (Intel Xeon).", "HSE06 ground state, with core levels and field gradients, in VASP (163 atoms): 2,184 s on 16 vCPUs (AMD EPYC)."]}